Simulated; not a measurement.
{"formula": "C7H4FO5PZn2", "space_group": "P2_1/c", "property": "effective masses", "method": {"name": "r²SCAN+rVV10 without spin–orbit coupling or phonons, as the bare bands' conductivity masses, averaged over each edge's carriers at 300 K", "program": "The DFT code and BoltzTraP2 26.3.1"}, "notes": ["A carrier's mass is the harmonic mean over directions.", "The distance to the next band is the least at one k-point, among the states within 0.1 eV of the edge.", "Values are capped at 50 mₑ. A heavier mass is only rough, and the interpolation's noise can make it far too light.", "Coordinates of k are in the reciprocal axes of the conventional cell.", "The remaining notes are on the crystal's structure and ground state.", "The gap in r²SCAN+rVV10 is typically 20 to 30% too narrow, by our tests."], "caution": "Some of these results are doubtful; see the notes after them.", "structure": {"cell": {"a": 5.722, "b": 19.271, "c": 8.257, "beta": 100.92}, "sites": [["Zn", "4e", 0.1539, 0.0051, 0.3616], ["Zn", "4e", 0.2447, 0.0281, 0.9607], ["H", "4e", 0.0731, 0.1405, 0.4247], ["H", "4e", 0.1971, 0.2374, 0.9157], ["H", "4e", 0.3736, 0.1949, 0.1639], ["H", "4e", 0.499, 0.6815, 0.8402], ["C", "4e", 0.0168, 0.2473, 0.3622], ["C", "4e", 0.0674, 0.6287, 0.7121], ["C", "4e", 0.0538, 0.6786, 0.1342], ["C", "4e", 0.1437, 0.7024, 0.7114], ["C", "4e", 0.2853, 0.6594, 0.2062], ["C", "4e", 0.3761, 0.7213, 0.7838], ["C", "4e", 0.4457, 0.7098, 0.2815], ["P", "4e", 0.3838, 0.5715, 0.1947], ["O", "4e", 0.1496, 0.1145, 0.8444], ["O", "4e", 0.173, 0.5293, 0.0997], ["O", "4e", 0.2242, 0.5844, 0.7699], ["O", "4e", 0.4069, 0.0721, 0.3929], ["O", "4e", 0.4539, 0.5406, 0.371], ["F", "4e", 0.0275, 0.0411, 0.1222]], "relaxed_in": "r²SCAN+rVV10", "starting_structure": "a measured one from the Crystallography Open Database"}, "values": {"electron_mass_mₑ": 11, "electron_masses_by_direction_mₑ": {"along a": 4.5, "along b": 21, "normal to the ab plane": "over 50"}, "electron_density_of_states_mass_mₑ": 13, "effective_density_of_conduction_states_at_300_K_per_cm3": 1.1e+21, "conduction_bottom_at": "zone-boundary point k = (0.5, 0, 0)", "distance_to_the_next_conduction_band_eV": 0.0, "hole_mass_mₑ": 5.3, "hole_masses_by_direction_mₑ": {"along a": 2.5, "normal to the ab plane": 6.3, "along b": "over 50"}, "hole_density_of_states_mass_mₑ": 6.5, "effective_density_of_valence_states_at_300_K_per_cm3": 4.1e+20, "valence_top_at": "zone-boundary point k = (0.5, 0, 0)", "distance_to_the_next_valence_band_eV": 0.0}, "ground_state": {"method": "r²SCAN+rVV10", "program": "dft", "energy_above_hull_meV_per_atom": 172, "magnetic_order": "none"}, "notes_on_the_results": {"notes": ["Electrons, whose edge lies at the zone-boundary point k = (0.5, 0, 0): 4.50 mₑ along a, 21.2 along b and 160 normal to the ab plane, with a harmonic mean of 10.9. Their density-of-states mass, with all bands and valleys, is 12.6 mₑ. At the edge's own wavevector, the next band lies 0.02 eV higher. Among the states within 0.1 eV of the edge, that vertical distance falls to zero.", "Holes, whose edge lies at the zone-boundary point k = (0.5, 0, 0): 2.47 mₑ along a, 6.30 normal to the ab plane and 150 along b, with a harmonic mean of 5.26. Their density-of-states mass, with all bands and valleys, is 6.46 mₑ. At the edge's own wavevector, the next band lies 0.01 eV lower. Among the states within 0.1 eV of the edge, that vertical distance falls to zero."], "on_the_method": {"known_error": "We have no test on bands as narrow as its electrons' and holes', whose masses depend strongly on the functional, and whose real carriers often hop as small polarons."}}, "run_times": {"this_property": ["r²SCAN+rVV10 single point with band energies, 6 runs (80 atoms, 12 k-points): from 11 s (bands at 1 k-point) to 2.0 min (bands at 320 k-points) on 16 vCPUs (AMD EPYC), summing to 6.7 min.", "BoltzTraP2, band interpolation and Boltzmann transport (80 atoms, 14 bands, 283 irreducible k-points): 5 s on 4 vCPUs (AMD EPYC).", "Together these used 1.8 vCPU-hours."]}}